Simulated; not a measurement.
{"formula": "La2Au3Zn4Al", "space_group": "P-4m2", "property": "electric field gradients and quadrupole couplings", "method": {"name": "r²SCAN", "program": "dft", "known_error": "These runs use's own PAW data, which differ from the ground state's."}, "notes": ["The gradients are for atoms at rest. Vzz is the tensor's principal value of largest size. A coupling is the size of eQVzz/h, for the isotope's tabulated quadrupole moment Q (Stone, IAEA, INDC(NDS)-0833, 2021). A site's number counts its element's sites in the structure's order.", "Spin–orbit coupling is left out, which can move the gradients at and beside Au. In our tests it moved some heavy elements' by next to nothing, and Bi's in Bi₂Se₃ by over half."], "caution": "Some of these results are doubtful; see the notes after them.", "structure": {"cell": {"a": 4.269, "c": 11.213}, "sites": [["La", "2g", 0, 0.5, 0.2494], ["Au", "1a", 0, 0, 0], ["Au", "2g", 0, 0.5, 0.6367], ["Zn", "1c", 0.5, 0.5, 0.5], ["Zn", "1d", 0, 0, 0.5], ["Zn", "2g", 0, 0.5, 0.8675], ["Al", "1b", 0.5, 0.5, 0]], "relaxed_in": "r²SCAN", "starting_structure": "a calculated one from the Alexandria database"}, "values": {"sites": {"La": {"Vzz_1e21_V_per_m2": 6.1, "asymmetry": 0.11, "isotope": "139La", "quadrupole_coupling_size_MHz": 30.4, "highest_NQR_line_MHz": 6.51}, "Au1": {"Vzz_1e21_V_per_m2": -7.91, "asymmetry": 0.0, "Vzz_axis": "along c", "isotope": "197Au", "quadrupole_coupling_size_MHz": 105, "highest_NQR_line_MHz": 52.3}, "Au2": {"Vzz_1e21_V_per_m2": -9.49, "asymmetry": 0.33, "Vzz_axis": "along c (towards a neighbouring Zn)", "isotope": "197Au", "quadrupole_coupling_size_MHz": 126, "highest_NQR_line_MHz": 63.9}, "Zn1": {"Vzz_1e21_V_per_m2": -2.57, "asymmetry": 0.0, "isotope": "67Zn", "quadrupole_coupling_size_MHz": 7.59, "highest_NQR_line_MHz": 2.28}, "Zn2": {"Vzz_1e21_V_per_m2": -1.78, "asymmetry": 0.0, "isotope": "67Zn", "quadrupole_coupling_size_MHz": 5.26, "highest_NQR_line_MHz": 1.58}, "Zn3": {"Vzz_1e21_V_per_m2": -0.73, "asymmetry": 0.75, "isotope": "67Zn", "quadrupole_coupling_size_MHz": 2.16, "highest_NQR_line_MHz": 0.595}, "Al": {"Vzz_1e21_V_per_m2": -2.2, "asymmetry": 0.0, "isotope": "27Al", "quadrupole_coupling_size_MHz": 7.8, "highest_NQR_line_MHz": 2.34}}}, "ground_state": {"method": "r²SCAN", "program": "dft", "energy_above_hull_meV_per_atom": 35, "magnetic_order": "none"}, "notes_on_the_results": {"notes": ["By Löwdin's projections in the DFT code, Au1's d orbitals hold 9.66 electrons, and dxy + dx²−y² − (dxz + dyz)/2 − dz² is 0.00, with z along the axis of Vzz; Au2's d orbitals hold 9.69 electrons, and dxy + dx²−y² − (dxz + dyz)/2 − dz² is −0.01, with z along the axis of Vzz. These counts move charge from anions to cations, so they compare only between sites with like neighbours, and to about 0.03 electron. A positive imbalance makes Vzz more positive, but uneven p orbitals, which aren't counted, often outweigh it.", "The gradient at Au1 and Au2 is less sure than the known error says. Those of linear gold(I) were 11 to 38% too small, and those of square-planar gold(III) up to 1.9 mm/s off, most of all where the measured one is near zero.", "At La, Zn1, Zn2, Zn3 and Al, a coarser mesh of k-points may change the gradient by up to a quarter, or by 0.04 × 10²¹ V/m² where it is small."]}, "run_times": {"this_property": ["r²SCAN single point with electric field gradients (10 atoms, 1,960 k-points): 76 s on 4 vCPUs (Intel Xeon).", "r²SCAN single point with electric field gradients on a coarser k-mesh as a check (10 atoms, 968 k-points): 1.8 min on 4 vCPUs (Intel Xeon).", "r²SCAN single point (10 atoms, 432 k-points): 54 s on 4 vCPUs (AMD EPYC).", "Together these used 16 vCPU-minutes."]}}